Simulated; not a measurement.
{"formula": "Pd9PtCu2", "space_group": "P4/mmm", "property": "orbital make-up of the electronic states", "method": {"name": "r²SCAN, with Löwdin's projections of the states", "program": "our DFT code", "known_error": "In our tests on 61 crystals, our DFT code and VASP agreed within 0.05 eV on a centre and 1 point on a share nine times in ten, but another choice of orbitals often changes a share by 10 to 60% of itself, and typically moves a centre by 0.1 eV, or by 0.3 for an early metal's d and 0.7 for a metal's p."}, "notes": ["Our DFT code projects the states on free atoms' orbitals, made orthogonal by Löwdin's method, and our own script averages over energy, so counts and shares are approximate.", "A shell's centre is the mean energy of the middle 80% of its filled states, over all its element's atoms, and its marks are the means around their 10% and 90% points. Its count includes its share of the bonds, so a formally empty shell has one too.", "Energies are from the Fermi level, and states are counted down to −12 eV. A shell may have gaps between its marks, so its centre is a mean and needn't be a level. Weight in a distant band can pull a mark far out, and the centre too.", "Densities of states are of both spins, and are converged to about 5%, except beside narrow peaks and in dips. Those at the Fermi level are averaged over about 0.1 eV, so beside a steep edge they take in its tail.", "The rest of the states lies in shells that aren't named, such as most elements' outer s, or in no orbital, as between the atoms. Most metals' empty p shells aren't projected on, so their neighbours' counts and shares take in part of that weight.", "These states are calculated without spin–orbit coupling, which would split Pt 5d."], "caution": "The crystal's structure or ground state is in some doubt; see the notes after the results.", "structure": {"cell": {"a": 3.865, "c": 11.599}, "sites": [["Pd", "1a", 0, 0, 0], ["Pd", "2e", 0, 0.5, 0.5], ["Pd", "2g", 0, 0, 0.3367], ["Pd", "4i", 0, 0.5, 0.1725], ["Pt", "1c", 0.5, 0.5, 0], ["Cu", "2h", 0.5, 0.5, 0.3363]], "relaxed_in": "r²SCAN", "starting_structure": "a calculated one from the Alexandria database"}, "values": {"filled_shells": {"Pd 4d": {"electrons_per_atom": 9.3, "centre_eV": -2.65, "lower_mark_eV": -4.8, "upper_mark_eV": -0.6}, "Pt 5d": {"electrons_per_atom": 9.0, "centre_eV": -2.9, "lower_mark_eV": -5.1, "upper_mark_eV": -0.4}, "Cu 3d": {"electrons_per_atom": 9.8, "centre_eV": -2.01, "lower_mark_eV": -3.6, "upper_mark_eV": -0.7}}, "states_at_the_fermi_level_per_eV_per_atom": 1.33, "mean_states_per_eV_per_atom_in_ranges_from_the_fermi_level": {"−1.5 to 0 eV": 1.82, "−0.3 to 0 eV": 1.54, "0 to 0.3 eV": 0.98, "0 to 1.5 eV": 0.42}, "shares_at_the_fermi_level_percent": {"Pd 4d": 79, "Pt 5d": 11, "Cu 3d": 3, "the rest": 6}, "states_at_the_fermi_level_per_eV_per_atom_of_its_element": {"Pd 4d": 1.39, "Pt 5d": 1.82, "Cu 3d": 0.28}}, "ground_state": {"method": "r²SCAN", "program": "our DFT code", "energy_above_hull_meV_per_atom": 13, "magnetic_order": "ferromagnetic", "kind_of_order_is_decided_in_this_method": false}, "notes_on_the_results": {"notes": ["Within 1.5 eV of the Fermi level the density of states, per eV and atom and averaged over about 0.1 eV, is highest (2.19) at −0.70 eV. Within 1.5 eV of the Fermi level it is lowest (0.20) at +0.70 eV.", "The remaining notes are on the crystal's structure and ground state.", "The magnetic order is undecided, since the lowest states are too close to rank with confidence. DFT often gives a metal weak moments that the real one lacks, so this one's may not be real.", "Spin–orbit coupling takes the ground state's largest spin moment from 0.40 to 0.25 μB."]}, "run_times": {"this_property": ["Our DFT code, r²SCAN single point with density of states, 2 runs (12 atoms, 1,734-point k-mesh for the density of states, spin-polarised): 52 s (243 k-points) and 1.9 min (980 k-points) on 16 vCPUs (AMD EPYC)."]}}